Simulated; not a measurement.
{"series": "Scattering at the faces of NiAl (CsCl type), with an ordered layer of H, with one on each of the face's smallest repeats", "what_changes": "the face", "about": "These values are gathered from the members' own records, and the series may have further members that aren't given here. A pair of members is compared in the methods that have both. The methods disagree on it if two put it in opposite orders, each by more than any stated margin, and it's otherwise too close to tell if one is within that margin. Signs are counted likewise. A percentage is null where the mean size is within the margin. Agreement between methods doesn't show that they're right.", "quantities": [{"quantity": "drift_lost", "methods_and_checks": ["Plane-wave PAW DFT in the DFT code gave the probabilities with which the face reflects each Bloch state at the Fermi level of a half-infinite crystal into each other one. Boltzmann's equation then gave what that costs a current along the face, with the crystal's own band velocities and one mean free path for all states. Nothing is fitted. Structures were relaxed in r²SCAN (with rVV10 under a sheet), in cells about 1 nm wide, but for steps and ordered layers. A learned potential first relaxed any defects and roughness, and annealed or melted any cover that was laid at random, which may have ordered. All methods share those structures. Faces and their endings were chosen by their geometry, and not by their energies. drift_lost is 0 for a face that keeps every electron's velocity along it, and 1 for a diffuse one, and it passes 1 where electrons are turned back. One minus it is the specularity that gives a thick film the same resistivity under Fuchs' boundary condition on this crystal's own Fermi surface. That isn't the one that the free-electron formula would fit, nor the share that keeps its wavevector. The added resistivity times the thickness is for one such face on a film that is much thicker than the mean free path, and doesn't depend on that path. Both are means over the current's directions in the face, unless one is named. A point defect's cross-section is the rise in drift_lost over the flat bare face's, times the area for each defect. The atoms are frozen. Left out are roughness on scales beyond the cell, any conduction by surface states or by a covering layer itself, collisions while an electron lingers at the face, and a thin film's own quantised bands. This method missed its lab check. The main method differed from 14 measured rises in resistivity of thin single-crystal films, of 6 elemental metals, by a factor of 1.8 on average (all too low), with a guessed roughness or cover and the other face diffuse. In the one magnet it was over fourfold too low. It differed from 12 measured effects of covering or roughening a face by a factor of 2.0 on average, and on differences between one metal's covers did hardly better than predicting none. Nearly all of those measurements are from one laboratory. No compound has a firm check. Earlier calculations of scattering at faces missed too. For adsorbates in eight small cells, a cutoff of 570 eV, a thicker slab and a denser self-consistent mesh each moved drift_lost by at most 1.5%, four times the summed k-points by at most 3% (but one bare face's by 7%), and a deeper and finer relaxation by at most 6%. Cells 1.5 times as wide moved it by at most 3% for four rough faces and by +13% for an oxidised one, and raised four lone adsorbates' cross-sections by 0 to 23%. A smearing of 0.2 eV can itself change a face's reflections. Quantum wave packets, in tight-binding models fitted to DFT, were run on wide unrelaxed films 4 to 10 nm thick, with a lifetime of 15 fs. Their rise over the bulk's resistivity was the following multiple of this model's for the same finite film: 1.07 to 1.4 for rough Cu(111) and Cu(100), 1.4 to 1.6 for rough Rh(111), 1.6 to 2.4 for rough Mo(100), 0.8 to 0.9 for flat Cu(111), 1.2 to 1.3 for flat Rh(111), and 1.6 to 1.9 for flat Mo(100). On flat Cu(100) they gave a rise of 2 to 4%, where this model gives under 0.5%."], "members": [{"member": "NiAl(100), ending in Al", "note": "It has one in each 8.2 Å². The layer's amount and order were imposed, and its stability wasn't tested. The layer was given the face's own period, so it can change no wavevector along it, as one with a moiré or with disorder could.", "r²SCAN": 0.008, "PBEsol": 0.011, "LAK": 0.01}, {"member": "NiAl(110)", "note": "It has one in each 11.6 Å². The layer's amount and order were imposed, and its stability wasn't tested. The layer was given the face's own period, so it can change no wavevector along it, as one with a moiré or with disorder could.", "r²SCAN": 0.807, "PBEsol": 0.783, "LAK": 0.835}], "agreement": {"margin": 0.02, "all methods": {"on_each_member's_sign": {"agree": 1, "disagree": 0, "too_close_to_tell": 1}, "on_each_pair's_order": {"agree": 1, "disagree": 0}}, "PBEsol against r²SCAN": {"on_each_member's_sign": {"agree": 1, "disagree": 0, "too_close_to_tell": 1}, "on_each_pair's_order": {"agree": 1, "disagree": 0}, "mean_difference": -0.0105, "mean_absolute_difference_as_percent_of_the_mean_size": 3.3, "mean_absolute_difference_in_changes_between_members_as_percent_of_their_mean_size": 3.4}, "LAK against r²SCAN": {"on_each_member's_sign": {"agree": 1, "disagree": 0, "too_close_to_tell": 1}, "on_each_pair's_order": {"agree": 1, "disagree": 0}, "mean_difference": 0.015, "mean_absolute_difference_as_percent_of_the_mean_size": 3.7, "mean_absolute_difference_in_changes_between_members_as_percent_of_their_mean_size": 3.3}}}, {"quantity": "one face's added resistivity times the film's thickness, in µΩ cm nm", "methods_and_checks": ["Plane-wave PAW DFT in the DFT code gave the probabilities with which the face reflects each Bloch state at the Fermi level of a half-infinite crystal into each other one. Boltzmann's equation then gave what that costs a current along the face, with the crystal's own band velocities and one mean free path for all states. Nothing is fitted. Structures were relaxed in r²SCAN (with rVV10 under a sheet), in cells about 1 nm wide, but for steps and ordered layers. A learned potential first relaxed any defects and roughness, and annealed or melted any cover that was laid at random, which may have ordered. All methods share those structures. Faces and their endings were chosen by their geometry, and not by their energies. drift_lost is 0 for a face that keeps every electron's velocity along it, and 1 for a diffuse one, and it passes 1 where electrons are turned back. One minus it is the specularity that gives a thick film the same resistivity under Fuchs' boundary condition on this crystal's own Fermi surface. That isn't the one that the free-electron formula would fit, nor the share that keeps its wavevector. The added resistivity times the thickness is for one such face on a film that is much thicker than the mean free path, and doesn't depend on that path. Both are means over the current's directions in the face, unless one is named. A point defect's cross-section is the rise in drift_lost over the flat bare face's, times the area for each defect. The atoms are frozen. Left out are roughness on scales beyond the cell, any conduction by surface states or by a covering layer itself, collisions while an electron lingers at the face, and a thin film's own quantised bands. This method missed its lab check. The main method differed from 14 measured rises in resistivity of thin single-crystal films, of 6 elemental metals, by a factor of 1.8 on average (all too low), with a guessed roughness or cover and the other face diffuse. In the one magnet it was over fourfold too low. It differed from 12 measured effects of covering or roughening a face by a factor of 2.0 on average, and on differences between one metal's covers did hardly better than predicting none. Nearly all of those measurements are from one laboratory. No compound has a firm check. Earlier calculations of scattering at faces missed too. For adsorbates in eight small cells, a cutoff of 570 eV, a thicker slab and a denser self-consistent mesh each moved drift_lost by at most 1.5%, four times the summed k-points by at most 3% (but one bare face's by 7%), and a deeper and finer relaxation by at most 6%. Cells 1.5 times as wide moved it by at most 3% for four rough faces and by +13% for an oxidised one, and raised four lone adsorbates' cross-sections by 0 to 23%. A smearing of 0.2 eV can itself change a face's reflections. Quantum wave packets, in tight-binding models fitted to DFT, were run on wide unrelaxed films 4 to 10 nm thick, with a lifetime of 15 fs. Their rise over the bulk's resistivity was the following multiple of this model's for the same finite film: 1.07 to 1.4 for rough Cu(111) and Cu(100), 1.4 to 1.6 for rough Rh(111), 1.6 to 2.4 for rough Mo(100), 0.8 to 0.9 for flat Cu(111), 1.2 to 1.3 for flat Rh(111), and 1.6 to 1.9 for flat Mo(100). On flat Cu(100) they gave a rise of 2 to 4%, where this model gives under 0.5%."], "members": [{"member": "NiAl(100), ending in Al", "note": "It has one in each 8.2 Å². The layer's amount and order were imposed, and its stability wasn't tested. The layer was given the face's own period, so it can change no wavevector along it, as one with a moiré or with disorder could.", "r²SCAN": 0.09, "PBEsol": 0.13, "LAK": 0.11}, {"member": "NiAl(110)", "note": "It has one in each 11.6 Å². The layer's amount and order were imposed, and its stability wasn't tested. The layer was given the face's own period, so it can change no wavevector along it, as one with a moiré or with disorder could.", "r²SCAN": 11.17, "PBEsol": 10.79, "LAK": 11.61}], "agreement": {"margin": 0.3, "all methods": {"on_each_member's_sign": {"agree": 1, "disagree": 0, "too_close_to_tell": 1}, "on_each_pair's_order": {"agree": 1, "disagree": 0}}, "PBEsol against r²SCAN": {"on_each_member's_sign": {"agree": 1, "disagree": 0, "too_close_to_tell": 1}, "on_each_pair's_order": {"agree": 1, "disagree": 0}, "mean_difference": -0.17, "mean_absolute_difference_as_percent_of_the_mean_size": 3.7, "mean_absolute_difference_in_changes_between_members_as_percent_of_their_mean_size": 3.8}, "LAK against r²SCAN": {"on_each_member's_sign": {"agree": 1, "disagree": 0, "too_close_to_tell": 1}, "on_each_pair's_order": {"agree": 1, "disagree": 0}, "mean_difference": 0.23, "mean_absolute_difference_as_percent_of_the_mean_size": 4.1, "mean_absolute_difference_in_changes_between_members_as_percent_of_their_mean_size": 3.8}}}]}